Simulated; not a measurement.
{"material": "amorphous P₀.₇Ga₀.₃O₂.₂ on GaN", "family": "amorphous insulators on GaN and silicon carbide", "design": {"channel": "GaN", "host": "P", "guest": "Ga", "share": 0.3, "nitrogen": 0}, "what": "one cell of amorphous P₀.₇Ga₀.₃O₂.₂", "formula": "Ga11O79P25", "method": "Quenched from the melt with the learned potential PET-MAD, which also gave the vibrations, and relaxed with its cell in r²SCAN (our DFT code). The gap with vibrations is from one snapshot, so its difference from the gap at rest is noisy. A gap is at Γ. It passes over one filled level for every 20 anions, and up to as many empty ones that are spread over fewer than ten atoms. The optical permittivity is from r²SCAN in VASP.", "check_against_measurements": {"summary": "Barriers for holes were compared with 18 photoemission values from three groups, mostly of simple oxides on GaN. A change of insulator within one group's values was 0.63 eV off, against 1.03 eV for predicting no change, but among the metal oxides alone it was hardly better than predicting no change. Barriers for electrons failed the same check (1.6 eV off, no better than no change), and oxynitrides, the interface's own dipole and the other properties are unchecked.", "properties": {"barrier for holes": {"bar": "missed, with an error in a change of 0.63 eV, where 0.5 was allowed and predicting no change gives 1.03", "least_change_taken_as_resolved": "0.65 eV"}}, "failed": {"barrier for electrons": "an error in a change of 1.63 eV, against a bar of 0.50 and 1.60 for predicting no change"}}, "known_limit": "Against 12 measured cases on GaN and SiC, ten of this method's conduction edges were within about 0.8 eV, as often high as low. MgO's was about 3 eV too low, and that of an oxide of Al and Ti 1.5 eV too high. So a change in the barrier for electrons between insulators was no better than predicting none.", "caveats": ["By our own rule, a cell is partly crystallised if its cations' strongest Bragg peak is over half a perfect crystal's. Glassy ones have 0.15 to 0.4 of it, and some lie between.", "The hybrid's gaps of these glasses can miss those of real films by about 2 eV either way. Silica's is 9.9 eV against a measured 8.9 (Afanas'ev and Stesmans, 2000), and MgO's barriers on GaN are 2.3 eV for holes and 0.1 for electrons, against a measured 1.2 and 2.8 (Supardan and colleagues, 2019)."], "quench_ps": 14.4, "partly_crystallised": false, "density_g_cm3": 2.597, "optical_permittivity_zz": 2.154, "gap_ev": {"r2scan": 4.744, "hse06": 5.922, "dielectric_dependent_pbe0": 9.001, "dielectric_dependent_pbe0_with_vibrations": 8.847}, "cations": {"Ga": {"anions_around": 4.455, "median_bond_angstrom": 1.855}, "P": {"anions_around": 4.0, "median_bond_angstrom": 1.534}}, "largest_force_left_ev_angstrom": 0.062, "structure_from_learned_potential": {"lattice_angstrom": [[12.104, 0.0, 0.0], [0.0, 12.104, 0.0], [0.0, 0.0, 12.104]], "sites_fractional": [["O", 0.8917, 0.649, 0.947], ["Ga", 0.0828, 0.3511, 0.0172], ["O", 0.8314, 0.4507, 0.9873], ["O", 0.4581, 0.7836, 0.0847], ["P", 0.0588, 0.2884, 0.5813], ["O", 0.3414, 0.1251, 0.1762], ["O", 0.1392, 0.9493, 0.289], ["O", 0.139, 0.6025, 0.5152], ["P", 0.4944, 0.6431, 0.8615], ["O", 0.9904, 0.1613, 0.7822], ["O", 0.9868, 0.2805, 0.1125], ["P", 0.6578, 0.4994, 0.7706], ["O", 0.5857, 0.9458, 0.6562], ["P", 0.8635, 0.706, 0.6117], ["O", 0.2101, 0.3848, 0.0915], ["O", 0.5988, 0.1509, 0.1217], ["P", 0.2754, 0.6069, 0.5392], ["P", 0.1092, 0.2033, 0.7947], ["O", 0.872, 0.0407, 0.4033], ["O", 0.3243, 0.9035, 0.1843], ["O", 0.0417, 0.948, 0.6823], ["O", 0.1241, 0.269, 0.9005], ["O", 0.438, 0.8077, 0.6197], ["O", 0.4303, 0.3403, 0.7174], ["O", 0.4565, 0.4639, 0.3496], ["P", 0.3851, 0.016, 0.1541], ["O", 0.6277, 0.7416, 0.6864], ["O", 0.0407, 0.1637, 0.5538], ["P", 0.3244, 0.087, 0.5162], ["O", 0.7267, 0.8037, 0.3341], ["O", 0.7959, 0.7811, 0.5294], ["P", 0.3542, 0.8484, 0.063], ["O", 0.8596, 0.7547, 0.7259], ["O", 0.3289, 0.6578, 0.4436], ["O", 0.6726, 0.4483, 0.6597], ["O", 0.5059, 0.9927, 0.2092], ["O", 0.9331, 0.2852, 0.3137], ["Ga", 0.7313, 0.4999, 0.5182], ["P", 0.3439, 0.777, 0.7028], ["O", 0.3302, 0.5181, 0.1942], ["O", 0.345, 0.1802, 0.6084], ["P", 0.5152, 0.3629, 0.4109], ["P", 0.2263, 0.437, 0.2044], ["O", 0.4459, 0.5925, 0.9632], ["Ga", 0.1862, 0.2476, 0.3713], ["Ga", 0.1832, 0.9796, 0.7062], ["O", 0.683, 0.756, 0.1017], ["O", 0.9483, 0.8598, 0.3086], ["O", 0.596, 0.8165, 0.4939], ["O", 0.0267, 0.489, 0.9778], ["O", 0.2811, 0.1404, 0.4127], ["Ga", 0.9687, 0.0729, 0.6551], ["O", 0.3985, 0.975, 0.0284], ["O", 0.7668, 0.8472, 0.9329], ["P", 0.9854, 0.2076, 0.2161], ["Ga", 0.0267, 0.62, 0.2331], ["O", 0.7446, 0.5815, 0.8024], ["O", 0.6762, 0.0603, 0.465], ["O", 0.5884, 0.7178, 0.8966], ["O", 0.4309, 0.329, 0.5023], ["Ga", 0.5576, 0.6688, 0.0688], ["Ga", 0.6043, 0.2878, 0.1876], ["O", 0.4942, 0.3952, 0.1565], ["P", 0.4429, 0.2687, 0.623], ["P", 0.5698, 0.8258, 0.6216], ["O", 0.6492, 0.9601, 0.0599], ["O", 0.6565, 0.5456, 0.0314], ["O", 0.2602, 0.3548, 0.2921], ["O", 0.193, 0.1078, 0.7915], ["O", 0.9866, 0.724, 0.5708], ["O", 0.1384, 0.3278, 0.4891], ["O", 0.9815, 0.6262, 0.3824], ["O", 0.2637, 0.8053, 0.9973], ["P", 0.074, 0.8492, 0.2985], ["P", 0.6198, 0.035, 0.1629], ["O", 0.4351, 0.0331, 0.4891], ["O", 0.678, 0.3349, 0.0547], ["O", 0.1283, 0.5068, 0.2383], ["O", 0.9186, 0.1053, 0.1963], ["O", 0.2909, 0.8765, 0.7543], ["P", 0.9199, 0.5469, 0.0119], ["O", 0.7373, 0.3088, 0.2662], ["Ga", 0.7795, 0.719, 0.8548], ["Ga", 0.8552, 0.9715, 0.2597], ["O", 0.6762, 0.629, 0.4478], ["P", 0.8163, 0.3161, 0.3613], ["O", 0.5307, 0.2686, 0.3309], ["P", 0.0541, 0.6832, 0.4674], ["O", 0.8373, 0.8963, 0.1211], ["O", 0.0963, 0.7514, 0.2166], ["O", 0.8372, 0.5863, 0.5954], ["O", 0.5179, 0.5986, 0.2044], ["P", 0.4552, 0.4939, 0.222], ["O", 0.6186, 0.4065, 0.4608], ["O", 0.108, 0.7881, 0.4205], ["P", 0.701, 0.4379, 0.9927], ["O", 0.826, 0.0852, 0.6025], ["O", 0.961, 0.3567, 0.6014], ["O", 0.0998, 0.1888, 0.2622], ["O", 0.2466, 0.0057, 0.5686], ["O", 0.5373, 0.5515, 0.7771], ["O", 0.7925, 0.2286, 0.455], ["O", 0.1353, 0.2835, 0.6945], ["Ga", 0.5638, 0.0621, 0.561], ["O", 0.8264, 0.427, 0.4167], ["O", 0.3045, 0.5077, 0.6003], ["P", 0.7948, 0.0979, 0.4808], ["O", 0.9201, 0.5701, 0.1371], ["O", 0.7063, 0.0253, 0.2501], ["O", 0.6626, 0.4106, 0.8676], ["P", 0.7382, 0.8585, 0.0564], ["O", 0.3995, 0.7037, 0.7941], ["O", 0.5506, 0.2006, 0.6166], ["P", 0.7002, 0.7517, 0.4391], ["O", 0.2597, 0.7101, 0.6386]]}, "structure_after_r2scan": {"lattice_angstrom": [[12.544, 0.307, -0.177], [0.307, 12.099, -0.065], [-0.177, -0.065, 11.827]], "sites_fractional": [["O", 0.8876, 0.6507, 0.9429], ["Ga", 0.0744, 0.3467, 0.019], ["O", 0.8241, 0.4585, 0.9857], ["O", 0.4694, 0.7999, 0.1197], ["P", 0.0613, 0.2816, 0.5775], ["O", 0.3486, 0.1462, 0.1877], ["O", 0.1196, 0.9452, 0.2753], ["O", 0.1598, 0.6168, 0.5143], ["P", 0.4536, 0.6047, 0.8616], ["O", 0.0004, 0.1469, 0.7778], ["O", 0.98, 0.29, 0.1181], ["P", 0.6513, 0.5061, 0.7759], ["O", 0.5774, 0.9656, 0.6769], ["P", 0.8728, 0.6904, 0.6071], ["O", 0.2042, 0.3677, 0.0875], ["O", 0.5979, 0.1566, 0.1096], ["P", 0.2915, 0.6358, 0.4992], ["P", 0.111, 0.1925, 0.7964], ["O", 0.8679, 0.0429, 0.3981], ["O", 0.3378, 0.9278, 0.2141], ["O", 0.068, 0.9389, 0.6634], ["O", 0.1181, 0.2555, 0.9071], ["O", 0.4689, 0.7978, 0.6672], ["O", 0.4213, 0.3567, 0.7094], ["O", 0.4531, 0.4646, 0.3385], ["P", 0.3914, 0.0344, 0.1691], ["O", 0.6617, 0.776, 0.7273], ["O", 0.0479, 0.1576, 0.5455], ["P", 0.3373, 0.0886, 0.5169], ["O", 0.6958, 0.7918, 0.3415], ["O", 0.8012, 0.7681, 0.526], ["P", 0.3627, 0.8588, 0.0946], ["O", 0.8773, 0.7404, 0.7241], ["O", 0.3038, 0.6798, 0.3862], ["O", 0.6805, 0.4494, 0.6676], ["O", 0.5136, 0.0128, 0.218], ["O", 0.9288, 0.2798, 0.3232], ["Ga", 0.7252, 0.4946, 0.5248], ["P", 0.3536, 0.7714, 0.7016], ["O", 0.3248, 0.5034, 0.1778], ["O", 0.3513, 0.1883, 0.6054], ["P", 0.5139, 0.3663, 0.4064], ["P", 0.2268, 0.4281, 0.1978], ["O", 0.4062, 0.5221, 0.9294], ["Ga", 0.1897, 0.246, 0.3685], ["Ga", 0.2001, 0.9741, 0.7026], ["O", 0.6846, 0.7582, 0.0964], ["O", 0.9376, 0.8611, 0.2968], ["O", 0.6057, 0.8241, 0.5263], ["O", 0.0144, 0.4816, 0.9716], ["O", 0.2766, 0.1304, 0.4133], ["Ga", 0.9859, 0.0622, 0.6445], ["O", 0.394, 0.9822, 0.0443], ["O", 0.7481, 0.8486, 0.9228], ["P", 0.983, 0.2109, 0.2188], ["Ga", 0.029, 0.6147, 0.2255], ["O", 0.7254, 0.5914, 0.8169], ["O", 0.6839, 0.0618, 0.4779], ["O", 0.5165, 0.6941, 0.9212], ["O", 0.4301, 0.3283, 0.4911], ["Ga", 0.5589, 0.6814, 0.0766], ["Ga", 0.6087, 0.2901, 0.1837], ["O", 0.496, 0.392, 0.1433], ["P", 0.4413, 0.2783, 0.6188], ["P", 0.585, 0.8418, 0.6561], ["O", 0.6377, 0.9605, 0.0575], ["O", 0.6505, 0.5496, 0.0448], ["O", 0.2608, 0.3524, 0.2946], ["O", 0.1996, 0.1004, 0.7938], ["O", 0.9905, 0.7052, 0.5685], ["O", 0.1409, 0.3223, 0.4915], ["O", 0.9968, 0.6137, 0.3788], ["O", 0.2758, 0.8064, 0.0349], ["P", 0.0595, 0.8471, 0.2887], ["P", 0.6189, 0.0432, 0.1599], ["O", 0.4485, 0.0457, 0.4821], ["O", 0.6912, 0.3412, 0.064], ["O", 0.1327, 0.5043, 0.2274], ["O", 0.9225, 0.1098, 0.1898], ["O", 0.2987, 0.8662, 0.763], ["P", 0.9131, 0.5467, 0.0081], ["O", 0.7379, 0.2869, 0.2712], ["Ga", 0.7837, 0.7258, 0.8393], ["Ga", 0.8566, 0.9838, 0.2466], ["O", 0.6616, 0.6294, 0.475], ["P", 0.8134, 0.3077, 0.3679], ["O", 0.5378, 0.2714, 0.3257], ["P", 0.061, 0.6799, 0.4633], ["O", 0.8274, 0.902, 0.1099], ["O", 0.0837, 0.7476, 0.2073], ["O", 0.8424, 0.5734, 0.5945], ["O", 0.4967, 0.5976, 0.1901], ["P", 0.4478, 0.4897, 0.2068], ["O", 0.6082, 0.4115, 0.466], ["O", 0.0915, 0.7916, 0.4169], ["P", 0.7003, 0.4449, 0.0004], ["O", 0.8427, 0.0728, 0.6061], ["O", 0.964, 0.3512, 0.5925], ["O", 0.0961, 0.1903, 0.2638], ["O", 0.2821, 0.0012, 0.5789], ["O", 0.5333, 0.554, 0.7655], ["O", 0.7959, 0.2272, 0.4695], ["O", 0.1314, 0.2754, 0.6976], ["Ga", 0.5694, 0.0718, 0.5655], ["O", 0.8117, 0.4229, 0.4171], ["O", 0.3511, 0.545, 0.5559], ["P", 0.7991, 0.095, 0.4865], ["O", 0.9183, 0.5692, 0.1363], ["O", 0.7088, 0.0329, 0.2454], ["O", 0.6564, 0.4177, 0.8745], ["P", 0.7298, 0.8612, 0.0496], ["O", 0.3667, 0.6684, 0.7783], ["O", 0.5491, 0.2109, 0.6221], ["P", 0.6905, 0.7476, 0.4544], ["O", 0.2909, 0.7452, 0.5931]]}, "run_times": ["r²SCAN and HSE06 on the channel's crystal in our DFT code (4 atoms): 11 s on 16 vCPUs (Intel Xeon).", "melt, quench and vibrations of the glass with PET-MAD, 6 runs (115 atoms): 1,329 to 2,860 s each on 4 vCPUs (AMD EPYC, Intel Xeon).", "r²SCAN relaxation of the glass in our DFT code, 6 runs (115 atoms): 290 to 589 s each on 16 vCPUs (Intel Xeon).", "levels of the glass in our DFT code, once with HSE06 and twice with dielectric-dependent PBE0, 6 runs (115 atoms): 398 to 894 s each on 16 vCPUs (Intel Xeon).", "melt and quench of the insulator on the channel with PET-MAD, 10 runs (292 atoms): 1,514 to 2,509 s each on 16 vCPUs (AMD EPYC).", "r²SCAN relaxation of the stack in our DFT code, 10 runs (382 atoms): 618 to 1,331 s each on 16 vCPUs (Intel Xeon)."]}